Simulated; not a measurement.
{"step": "CH3CH2C(O)CHCHCHCH* + O* → CH3CHC(O)CHCHCHCH* + OH*", "face": "Rh(111)", "about": "Part of a network of reactions for the thermal atomic layer deposition of Rh on itself. The slab was cut from the crystal at rev-vdW-DF2's lattice (a = 3.811 Å), and is 6.6 Å thick, with its lowest 50% of atoms held. In rev-vdW-DF2's tests of this slab with Cl, CO and an adatom, a finer k-mesh than the energies' moved an energy of adsorption by up to 0.01 eV (0.6%), a wider cell (where the site was the same) by 0.04 eV (2.1%), and more held layers by 0.06 eV (3.0%), where the percentages are of those energies' mean size. The clean slab has no moment in rev-vdW-DF2, but r²SCAN+rVV10 has a magnetic state that is 3 meV an atom lower, which isn't used.", "method": "Plane-wave PAW DFT in our DFT code. rev-vdW-DF2 made the structures and vibrations, from starts that learned potentials proposed, and r²SCAN+rVV10, optB88-vdW and RPBE are single points on those structures. optB88-vdW is close kin to rev-vdW-DF2, so their agreement shows little, and RPBE has no dispersion, so it binds large fragments too weakly. A star marks what is adsorbed. Each fragment is alone in its cell on a clean face, where a film that grows is crowded and rough. Energies are electronic, with no zero-point energy unless they say so. The slab is Rh64, with its lowest 32 atoms held, in a cell of 1.01 nm² by 25 Å, with a dipole correction. Its k-mesh is 2×2 shifted for structures and 3×3 shifted for energies, which are extrapolated from a Gaussian smearing of 0.2 eV. Each energy had a search for lower electronic states. rev-vdW-DF2's also tested for a magnet, and the other methods have spin only where it found one. Wavenumbers are with the slab held still, so by the reduced mass the stretch of a bond to one of its atoms is too low, by up to about half where that atom is much the lighter. Reactants and products are each at their lowest found, and apart, from runs that aren't among those timed here. Atoms count as bonded within 1.22 times the sum of their covalent radii plus 0.1 Å, and hollows of different stacking aren't told apart.", "search": "The learned potential PET-MAD began 18 scans and 40 guesses with the bonds half made, and refined the lowest, which it also tried at 24 other places. Another learned potential climbed from 32 copies of the lowest tops. DFT tried 4 of the lowest paths, and a lower one may exist. Moves between sites and conformers are taken to be faster than the step. One calculator jumped between all these structures, which is the likely cause of any warning on its trajectory's energy.", "known_errors": ["Against 15 barriers of small molecules on Ru, Rh, Ir and NiAl, derived from measurements (three are those of functionals that match molecular beams, one of them RPBE), the mean absolute error was 0.41 eV (46% of the mean size) in rev-vdW-DF2, 0.50 (55%) in r²SCAN+rVV10, 0.35 (39%) in optB88-vdW and 0.16 (18%) in RPBE. On average rev-vdW-DF2 put the 7 from the gas 0.56 eV (77%) too low, the 5 splittings on the surface 0.29 eV (31%) too low and the 3 recombinations 0.28 eV (22%) too high. In rev-vdW-DF2, 29 differences between them of over 0.2 eV (0.87 on average) were 58% off, and 86% had the right sign. So rev-vdW-DF2 missed our pass mark (0.2 eV and 25%, with differences under 50% off and 85% right in sign). RPBE met it. Trends between faces are barely tested. No measured case had a halogen, a precursor or a large ligand, or was on Mo or a silicide.", "A random 162 steps were searched again on PET-MAD alone, about three times as hard and from another seed. In rev-vdW-DF2 its top was over 0.1 eV lower (about 14% of a typical barrier) in 24, and that much higher in 11. Only 10 of the lower ones were converged saddles that lead to the products, and those were at most 0.5 eV lower.", "As a test of the program alone, VASP made r²SCAN+rVV10 single points on the same structures for 1099 steps of smaller fragments without spin. Its barriers differed from our DFT code's by a mean 0.004 eV (0.6% of their mean size), and by at most 0.03."], "outcome": "The top is a saddle that was converged on DFT's forces, with a negative curvature along its mode. DFT relaxations from its two sides gave the structures before and after it. Those could stop at 0.05 eV/Å, so either may be a shelf and no true minimum.", "top_above_the_reactants_eV": {"rev-vdW-DF2": 0.88, "r²SCAN+rVV10": 0.95, "optB88-vdW": 0.86, "RPBE": 0.91, "range": "0.09 eV, 10% of their mean size (0.09 eV without RPBE)"}, "reaction_energy_eV": {"rev-vdW-DF2": -0.13, "r²SCAN+rVV10": -0.29, "optB88-vdW": -0.07, "RPBE": 0.21, "range": "0.50 eV, 286% of their mean size (0.22 eV without RPBE)", "signs": "differ, but only by RPBE's"}, "rates": {"about": "By transition-state theory, at kT/h over the highest in free energy of the top and the two sides, with no tunnelling, diffusion or count of equivalent paths. Where two fragments meet, a constant is per site, and is to be multiplied by both coverages. The adsorbate's atoms vibrate harmonically on a rigid slab, with imaginary modes and those under 50 cm⁻¹ raised to that, which understates the entropy of what is loosely bound.", "°C": [200, 300, 400], "forward": {"rev-vdW-DF2_zero_point_change_to_the_top_eV": -0.12, "rev-vdW-DF2_prefactor_over_the_top_at_300_°C_per_s": "2.9e+12", "log10_rate_constant_per_s": {"rev-vdW-DF2": [4.4, 5.8, 6.8], "r²SCAN+rVV10": [3.6, 5.2, 6.3], "optB88-vdW": [4.5, 5.9, 6.9], "RPBE": [4.0, 5.5, 6.6], "range": [0.9, 0.7, 0.6], "range_without_RPBE": [0.9, 0.7, 0.6]}}, "backward": {"rev-vdW-DF2_zero_point_change_to_the_top_eV": -0.05, "rev-vdW-DF2_prefactor_over_the_top_at_300_°C_per_s": "4.5e+12", "log10_rate_constant_per_s": {"rev-vdW-DF2": [2.5, 4.3, 5.5], "r²SCAN+rVV10": [0.1, 2.2, 3.8], "optB88-vdW": [3.3, 4.9, 6.1], "RPBE": [5.8, 7.0, 7.8], "range": [5.7, 4.8, 4.0], "range_without_RPBE": [3.2, 2.7, 2.3]}}}, "in_rev-vdW-DF2": {"apart": {"CH3CH2C(O)CHCHCHCH*": "C to 2 Rh; C to 1 Rh (×4); O to 2 Rh", "O*": "O to 3 Rh", "CH3CHC(O)CHCHCHCH*": "C to 3 Rh; C to 1 Rh (×5); O to 1 Rh", "OH*": "O to 3 Rh"}, "along_the_path": {"before": {"eV_against_the_top_on_the_structures_mesh": -0.75, "parting_C11–H13_Å": 1.1, "forming_H13–O18_Å": 2.35, "bonded": "C to 2 Rh; C to 1 Rh (×3); O to 1 Rh; O to 3 Rh"}, "top": {"eV_against_the_top_on_the_structures_mesh": 0.0, "parting_C11–H13_Å": 1.6, "forming_H13–O18_Å": 1.08, "bonded": "C to 2 Rh; C to 1 Rh (×3); O to 1 Rh; O to 3 Rh"}, "after": {"eV_against_the_top_on_the_structures_mesh": 0.0, "parting_C11–H13_Å": 1.65, "forming_H13–O18_Å": 1.06, "bonded": "C to 2 Rh; C to 1 Rh (×3); O to 1 Rh; O to 3 Rh"}}, "at_the_top": {"bonds_to_the_slab_Å": {"C1–Rh(s)": [2.02, 2.08], "C3–Rh(s)": [2.25], "C5–Rh(s)": [2.14], "C7–Rh(s)": [2.15], "O10–Rh(s)": [2.08], "O18–Rh(s)": [2.07, 2.12, 2.17]}, "own_bonds_Å": {"C1–C3": 1.45, "C3–C5": 1.43, "C5–C7": 1.48, "C7–C9": 1.48, "C9–O10": 1.31, "C9–C11": 1.4, "C11–C14": 1.5}, "bader_charge_e": -1.16, "bader_charges_e": {"C1": -0.23, "C3": -0.07, "C5": -0.07, "C7": -0.09, "C9": 0.64, "O10": -1.04, "C11": -0.12, "C14": 0.04, "O18": -0.96}, "work_function_eV": {"clean": 5.43, "with_it": 4.58}, "d_band_centre_of_the_bonded_atoms_when_clean_eV": -1.77, "largest_move_of_a_slab_atom_Å": 0.15, "wavenumbers_cm-1": "82i 72 102 132 144 169 209 251 260 298 318 336 348 389 440 465 511 545 594 653 660 677 703 803 833 871 889 924 940 970 1009 1028 1037 1060 1107 1144 1211 1231 1298 1351 1360 1400 1406 1426 1452 1731 2916 2946 2972 2982 2993 3005 3028 3044", "structure_Å": "C1 0.00 0.00 1.63; H2 -0.69 0.50 2.34; C3 1.33 -0.37 2.10; H4 1.90 0.42 2.62; C5 1.89 -1.68 2.18; H6 2.89 -1.72 2.63; C7 1.16 -2.96 2.16; H8 0.16 -2.94 2.63; C9 2.05 -4.07 2.58; O10 3.26 -4.06 2.08; C11 1.64 -5.07 3.46; H12 0.73 -4.88 4.03; H13 0.96 -5.94 2.31; C14 2.62 -6.08 4.00; H15 2.12 -7.00 4.32; H16 3.17 -5.68 4.88; H17 3.38 -6.33 3.24; O18 0.67 -6.50 1.43; Rh(s) -0.68 -1.11 0.09; Rh(s) 0.66 1.21 0.08; Rh(s) 2.12 -1.10 0.13; Rh(s) 0.72 -3.41 0.11; Rh(s) 3.44 -3.50 0.08; Rh(s) 0.70 -8.16 0.04; Rh(s) -0.67 -5.75 0.04; Rh(s) 2.06 -5.81 -0.03"}}, "run_times": ["a search for a fragment's poses with the learned potential PET-MAD (81 atoms): 574 s on 16 vCPUs (AMD EPYC).", "a search for a step's saddles with the learned potential PET-MAD (82 atoms): 1,706 s on 16 vCPUs (Intel Xeon).", "rev-vdW-DF2 search for a saddle and its ends in our DFT code, with the learned potential PET-MAD choosing the steps, 2 runs (82 atoms): 1,413 to 1,573 s each on 16 vCPUs (Intel Xeon).", "rev-vdW-DF2 relaxation of a slab in our DFT code (64 atoms): 27 s on 16 vCPUs (AMD EPYC).", "rev-vdW-DF2 single point on a slab in our DFT code, with a search for lower electronic states, 3 runs (64 to 82 atoms): 18 to 295 s each on 16 vCPUs (AMD EPYC).", "r²SCAN+rVV10 single point on a slab in our DFT code, with a search for lower electronic states, 2 runs (64 to 82 atoms): 101 to 339 s each on 16 vCPUs (AMD EPYC, Intel Xeon).", "optB88-vdW single point on a slab in our DFT code, with a search for lower electronic states, 2 runs (64 to 82 atoms): 40 to 51 s each on 16 vCPUs (AMD EPYC).", "RPBE single point on a slab in our DFT code, with a search for lower electronic states, 2 runs (64 to 82 atoms): 29 to 38 s each on 16 vCPUs (AMD EPYC).", "searches for saddles and their ends with a learned potential, and not DFT (82 atoms): 5 s on one shared H100.", "rev-vdW-DF2 force constants of an adsorbate by finite differences in our DFT code, 3 runs (82 atoms): 497 to 1,248 s each on 16 vCPUs (AMD EPYC, Intel Xeon)."]}